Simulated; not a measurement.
{"material": "amorphous SiO₂/largely crystalline HfO₂ with an oxide layer of Ba, at 10.9×10¹⁴ cations/cm²", "family": "thinner and thicker dipole layers between amorphous silica and largely crystalline hafnia", "design": {"dopant": "Ba", "codopant": null, "share": 50, "cations": 12}, "added_cations_1e14_per_cm2": {"Ba": 10.88}, "method": "Learned potentials made this structure. NEP89 quenched the two films, and PET-MAD relaxed them, and then, with every mass set to 25 u, melted the middle of the stack at 5000 K, held it at 3200 K for 4.5 ps, cooled it to 1400 K in 9 ps and then to 100 K, and relaxed it. r²SCAN at 500 eV (PAW, Γ point, dipole correction) then relaxed it for up to 12 steps, towards 0.12 eV/Å. Atoms tagged 0 stayed where the potentials put them, and those tagged 2 moved as one body. The undoped stacks' and crystalline oxides' values were calculated beforehand in the DFT code, with the same PAW files. A threshold shift is the vacuum step of a blank, which is the same stack with a layer of HfO₂, less this stack's. The blank's layer has as many cations as this one. What HSE06 adds to the blank is taken from a blank with eight. No cell was tested for whether bonds still join the silica to the hafnia.", "check_against_measurements": "At this dose the method failed its check. With La, Al and Y, mean shifts from the blank were 0.37 V off, where predicting no shift gives 0.29, though the three came out in the measured order. From the stack with no layer, which wasn't the check's zero, they were 0.20 V off. The measured values were interpolated or scaled from other doses, and the other elements and quantities are unchecked at this one. No measured shift was compared for Ba.", "limits": "There is no silicon channel, gate metal or fixed charge, and the layer was put at the interface by hand. The potentials have no explicit long-range electrostatics. PET-MAD's energies favour large dipoles more than r²SCAN's do, so it probably exaggerates differences between layers. The slab's free faces can set its gap. The melt's height is fixed by an assumed volume for each oxide, which the added thickness mostly repeats.", "note": "This is one small glass. Its step scatters from glass to glass by 0.6 to 1.2 V, depending on the layer, so only the mean of many is a prediction. A state's shares are as the DFT code divides it among the atoms, and another division would give other shares.", "zero_of_the_shifts": "The blank only adds HfO₂ to HfO₂, which should shift nothing, yet its vacuum step lies 0.41 ± 0.05 V from that of the stack with no layer, for an unknown cause. So the zero of these shifts is unsure by about that much, and those from the blank were mostly more negative than the measured ones.", "threshold_shift_of_all_cells_V": {"mean": -1.905, "standard_error": 0.092, "cells": 128, "mean_from_the_stack_with_no_layer": -1.495}, "r2SCAN": {"vacuum_step_hafnia_less_silica_eV": -0.197, "slab_gap_eV": 3.261, "highest_filled_state_shares": {"Si": 0.0, "O": 0.94, "Hf": 0.06, "Ba": 0.0}, "lowest_empty_state_shares": {"Si": 0.0, "O": 0.45, "Hf": 0.55, "Ba": 0.0}, "threshold_shift_V": -0.446, "largest_force_left_eV_per_angstrom": 0.053, "dopants": {"Ba": {"effective_coordination_number": 5.83, "oxygen_bond_angstrom": 2.73, "share_of_its_oxygens_on_Si": 0.39, "share_of_its_oxygens_on_Hf": 0.65}}, "Si_O_Si_bridges": 43, "oxygens_on_one_Si": 10, "O_O_bonds": 0}, "structure_from_the_learned_potentials": {"cell_angstrom": [10.5, 10.5, 32.0], "elements": "Si Si O O Si O Si O Si Si O O O O O O Si O O Si O O Si O O O O O Si O O O O Si O O Si Si O O Si O Si Si O O Si Si O O O O O O Si O O O O O O O Si O O Si O Si Si O O Si O O O O O O Hf O Hf O O O Hf O O O O O O O Hf O O Hf O O O Hf O Hf Hf Hf Hf O Hf O Hf Hf O Hf O O O O O Hf O O Hf Hf O O Hf Hf O O O O O O O O O Hf Hf O O O Hf O Hf Hf O O Ba Ba Ba O O O O O Ba Ba Ba Ba Ba Ba Ba Ba Ba O O O O O", "tags": "010100001110000111011110010011111110011000011100010101100011100111101110222111122111211111221222111121221221211221212112212121111211122211211112111111111111111111111111", "positions_angstrom": [[4.026, 0.804, 6.384], [8.364, 2.9, 12.297], [7.85, 9.579, 5.538], [7.987, 6.794, 9.976], [6.425, 9.243, 6.296], [7.815, 1.216, 8.752], [9.622, 6.257, 6.214], [5.628, 2.714, 9.032], [4.785, 7.84, 11.171], [2.821, 2.487, 10.901], [1.186, 5.571, 11.916], [0.784, 2.546, 5.693], [5.471, 4.987, 5.745], [0.204, 5.222, 5.513], [9.85, 6.064, 7.832], [5.515, 7.663, 9.716], [6.822, 1.906, 9.859], [1.745, 9.978, 9.801], [6.724, 6.075, 7.806], [6.542, 6.471, 9.35], [10.386, 4.346, 9.912], [3.557, 6.703, 11.09], [0.415, 4.211, 11.414], [9.876, 7.841, 5.866], [8.093, 5.905, 5.704], [4.329, 9.398, 11.282], [2.8, 4.302, 5.633], [1.184, 4.244, 7.706], [8.667, 8.089, 10.723], [6.019, 0.915, 10.859], [1.517, 6.306, 9.451], [2.281, 1.995, 9.48], [6.558, 4.302, 16.394], [4.806, 4.061, 9.302], [5.822, 5.131, 9.986], [3.598, 0.368, 7.918], [8.024, 10.09, 8.662], [1.959, 6.689, 10.972], [8.702, 7.891, 12.282], [4.524, 2.376, 6.228], [1.084, 0.961, 5.997], [5.212, 10.276, 5.912], [9.383, 9.387, 6.108], [10.108, 0.359, 13.43], [8.972, 1.517, 12.961], [3.76, 3.787, 10.553], [1.238, 4.073, 6.094], [2.177, 0.593, 8.706], [4.113, 4.438, 7.885], [8.243, 0.946, 18.482], [6.049, 7.687, 5.897], [5.628, 7.344, 12.418], [2.629, 0.649, 5.516], [7.972, 9.47, 10.152], [8.104, 4.842, 16.117], [6.734, 9.429, 7.898], [9.28, 9.691, 7.713], [1.032, 0.646, 7.584], [7.888, 2.766, 10.739], [1.526, 3.051, 11.722], [1.575, 8.104, 11.668], [10.432, 10.447, 5.415], [4.257, 4.004, 6.328], [0.885, 0.986, 14.174], [9.347, 9.816, 14.408], [0.75, 9.269, 10.869], [0.134, 10.265, 11.962], [0.467, 5.274, 8.726], [4.884, 0.325, 11.886], [10.167, 8.348, 10.096], [3.606, 1.398, 11.773], [6.55, 6.152, 6.211], [5.533, 9.888, 25.773], [7.998, 8.469, 24.43], [2.983, 10.012, 25.886], [1.634, 0.939, 19.961], [6.979, 9.281, 19.637], [0.246, 1.333, 23.846], [4.016, 7.776, 22.082], [0.006, 10.04, 25.929], [9.834, 1.466, 25.576], [8.08, 6.311, 15.411], [0.305, 8.297, 23.903], [0.178, 7.056, 16.969], [9.602, 4.803, 25.443], [2.564, 2.616, 16.685], [4.675, 3.719, 20.944], [1.216, 10.317, 17.427], [10.139, 4.85, 20.385], [0.088, 4.954, 23.642], [3.094, 6.67, 25.814], [8.023, 4.617, 24.259], [0.816, 8.327, 21.358], [0.598, 3.128, 25.723], [8.467, 6.495, 25.904], [6.754, 10.074, 24.203], [0.9, 7.822, 19.45], [4.38, 3.179, 14.682], [5.613, 4.183, 23.886], [0.653, 1.358, 21.602], [5.562, 1.413, 23.967], [8.033, 0.558, 20.534], [4.238, 8.352, 25.324], [1.928, 3.124, 24.197], [10.028, 6.088, 18.662], [2.75, 8.379, 23.91], [1.639, 10.075, 24.28], [7.366, 6.625, 22.39], [4.29, 1.166, 25.577], [2.146, 6.274, 16.936], [1.202, 4.95, 18.173], [9.66, 8.144, 25.481], [0.407, 6.555, 25.785], [6.262, 1.344, 20.145], [2.828, 4.917, 23.97], [7.384, 9.954, 22.188], [5.815, 1.856, 26.585], [6.078, 0.242, 18.254], [1.74, 2.913, 22.148], [8.685, 3.075, 26.285], [6.964, 6.444, 24.387], [5.683, 4.951, 22.018], [8.073, 0.985, 24.855], [4.853, 6.431, 23.443], [4.357, 5.053, 25.478], [9.158, 5.187, 22.032], [2.078, 6.811, 22.118], [9.575, 9.515, 20.739], [3.93, 5.274, 17.438], [3.514, 3.13, 25.648], [8.347, 7.049, 19.389], [9.734, 7.112, 21.78], [1.366, 10.088, 22.29], [5.586, 6.882, 25.761], [2.768, 1.261, 24.056], [1.721, 6.579, 24.216], [2.372, 9.438, 18.756], [5.098, 8.999, 23.392], [6.046, 4.408, 26.265], [7.486, 4.261, 21.45], [4.354, 3.483, 16.567], [9.38, 1.95, 21.006], [8.032, 8.149, 21.035], [6.875, 2.922, 25.345], [3.052, 8.0, 17.482], [7.127, 3.428, 13.117], [5.075, 4.848, 12.938], [1.048, 3.486, 14.634], [6.977, 8.558, 14.14], [8.752, 4.929, 17.668], [9.66, 3.946, 12.369], [2.981, 8.894, 20.755], [2.011, 5.852, 15.068], [6.57, 9.595, 16.711], [7.033, 1.813, 15.057], [4.221, 1.193, 21.56], [3.019, 0.35, 15.493], [2.459, 4.805, 20.411], [6.986, 3.549, 19.048], [5.586, 7.283, 18.136], [9.292, 9.271, 17.354], [10.313, 7.101, 14.174], [0.374, 2.268, 18.073], [4.959, 6.589, 20.791], [9.047, 3.687, 15.452], [5.476, 1.946, 17.311], [5.36, 0.178, 13.399], [4.201, 10.199, 18.571]]}, "structure_after_r2SCAN": {"cell_angstrom": [10.5, 10.5, 32.0], "elements": "Si Si O O Si O Si O Si Si O O O O O O Si O O Si O O Si O O O O O Si O O O O Si O O Si Si O O Si O Si Si O O Si Si O O O O O O Si O O O O O O O Si O O Si O Si Si O O Si O O O O O O Hf O Hf O O O Hf O O O O O O O Hf O O Hf O O O Hf O Hf Hf Hf Hf O Hf O Hf Hf O Hf O O O O O Hf O O Hf Hf O O Hf Hf O O O O O O O O O Hf Hf O O O Hf O Hf Hf O O Ba Ba Ba O O O O O Ba Ba Ba Ba Ba Ba Ba Ba Ba O O O O O", "tags": "010100001110000111011110010011111110011000011100010101100011100111101110222111122111211111221222111121221221211221212112212121111211122211211112111111111111111111111111", "positions_angstrom": [[4.026, 0.804, 6.384], [8.35, 2.96, 12.255], [7.85, 9.579, 5.538], [7.972, 6.822, 9.98], [6.425, 9.243, 6.296], [7.815, 1.216, 8.752], [9.622, 6.257, 6.214], [5.628, 2.714, 9.032], [4.779, 7.917, 11.13], [2.802, 2.525, 10.876], [1.188, 5.599, 11.909], [0.784, 2.546, 5.693], [5.471, 4.987, 5.745], [0.204, 5.222, 5.513], [9.85, 6.064, 7.832], [5.501, 7.686, 9.676], [6.835, 1.928, 9.855], [1.744, 9.978, 9.792], [6.724, 6.075, 7.806], [6.533, 6.488, 9.346], [10.372, 4.363, 9.908], [3.55, 6.777, 11.07], [0.406, 4.245, 11.408], [9.876, 7.841, 5.866], [8.093, 5.905, 5.704], [4.323, 9.475, 11.217], [2.8, 4.302, 5.633], [1.184, 4.244, 7.706], [8.651, 8.119, 10.724], [6.041, 0.964, 10.883], [1.509, 6.317, 9.45], [2.274, 2.008, 9.458], [6.523, 4.543, 16.264], [4.811, 4.067, 9.301], [5.818, 5.147, 9.979], [3.598, 0.368, 7.918], [8.024, 10.09, 8.662], [1.953, 6.722, 10.969], [8.675, 7.947, 12.281], [4.524, 2.376, 6.228], [1.084, 0.961, 5.997], [5.212, 10.276, 5.912], [9.383, 9.387, 6.108], [10.123, 0.49, 13.404], [8.931, 1.568, 12.906], [3.742, 3.823, 10.529], [1.238, 4.073, 6.094], [2.177, 0.593, 8.706], [4.113, 4.438, 7.885], [8.215, 1.28, 18.4], [6.049, 7.687, 5.897], [5.633, 7.468, 12.382], [2.629, 0.649, 5.516], [7.953, 9.492, 10.153], [8.067, 5.1, 16.04], [6.734, 9.429, 7.898], [9.28, 9.691, 7.713], [1.032, 0.646, 7.584], [7.9, 2.824, 10.69], [1.51, 3.082, 11.694], [1.55, 8.132, 11.669], [10.432, 10.447, 5.415], [4.257, 4.004, 6.328], [0.869, 1.208, 14.109], [9.399, 9.939, 14.399], [0.737, 9.306, 10.874], [0.154, 10.329, 11.959], [0.467, 5.274, 8.726], [4.866, 0.386, 11.87], [10.151, 8.383, 10.101], [3.586, 1.44, 11.741], [6.55, 6.152, 6.211], [5.505, 10.233, 25.696], [7.97, 8.814, 24.354], [2.955, 10.357, 25.809], [1.594, 1.232, 19.887], [6.925, 9.618, 19.567], [0.217, 1.698, 23.763], [3.97, 8.148, 22.009], [-0.022, 10.384, 25.852], [9.806, 1.81, 25.499], [8.037, 6.552, 15.311], [0.272, 8.633, 23.825], [0.156, 7.344, 16.873], [9.574, 5.148, 25.366], [2.525, 2.923, 16.663], [4.654, 4.078, 20.856], [1.182, 10.646, 17.344], [10.097, 5.198, 20.314], [0.061, 5.303, 23.558], [3.066, 7.014, 25.737], [7.995, 4.962, 24.182], [0.768, 8.679, 21.276], [0.57, 3.473, 25.646], [8.439, 6.84, 25.827], [6.726, 10.418, 24.126], [0.861, 8.176, 19.362], [4.299, 3.377, 14.628], [5.583, 4.566, 23.809], [0.63, 1.692, 21.532], [5.534, 1.758, 23.89], [8.024, 0.907, 20.454], [4.21, 8.696, 25.248], [1.9, 3.469, 24.12], [9.98, 6.406, 18.572], [2.722, 8.723, 23.833], [1.611, 10.42, 24.203], [7.333, 6.972, 22.312], [4.262, 1.51, 25.5], [2.138, 6.574, 16.881], [1.17, 5.273, 18.12], [9.632, 8.489, 25.404], [0.379, 6.9, 25.708], [6.236, 1.678, 20.07], [2.8, 5.261, 23.893], [7.364, 10.3, 22.105], [5.787, 2.2, 26.508], [6.043, 0.559, 18.21], [1.738, 3.239, 22.055], [8.657, 3.42, 26.208], [6.936, 6.788, 24.31], [5.64, 5.323, 21.939], [8.045, 1.33, 24.778], [4.804, 6.812, 23.36], [4.329, 5.397, 25.402], [9.121, 5.54, 21.96], [2.04, 7.176, 22.036], [9.54, 9.865, 20.654], [3.923, 5.575, 17.397], [3.486, 3.474, 25.571], [8.333, 7.421, 19.296], [9.695, 7.462, 21.702], [1.323, 10.424, 22.223], [5.558, 7.226, 25.684], [2.74, 1.605, 23.979], [1.693, 6.924, 24.139], [2.323, 9.77, 18.684], [5.06, 9.38, 23.309], [6.018, 4.753, 26.188], [7.437, 4.639, 21.359], [4.306, 3.774, 16.507], [9.366, 2.302, 20.924], [7.993, 8.501, 20.965], [6.847, 3.267, 25.268], [3.011, 8.319, 17.392], [7.11, 3.496, 13.059], [5.133, 4.987, 12.908], [1.063, 3.718, 14.615], [6.966, 8.748, 14.107], [8.676, 5.248, 17.599], [9.646, 4.0, 12.356], [2.94, 9.248, 20.675], [2.043, 6.111, 15.02], [6.544, 9.958, 16.63], [7.016, 2.017, 15.084], [4.198, 1.541, 21.504], [3.051, 0.62, 15.462], [2.411, 5.162, 20.369], [6.902, 3.897, 18.983], [5.54, 7.633, 18.102], [9.278, 9.591, 17.279], [10.308, 7.28, 14.16], [0.316, 2.599, 18.05], [4.918, 6.954, 20.711], [9.043, 3.949, 15.41], [5.414, 2.262, 17.27], [5.299, 0.259, 13.394], [4.171, 10.485, 18.472]]}, "run_times": ["melt and quench of 2 cells with the learned potential PET-MAD, 64 runs (168 atoms): 2,013 to 5,289 s each on 4 vCPUs (AMD EPYC, Intel Xeon).", "r²SCAN relaxation, 127 runs (168 atoms): 137 to 1,746 s each on 16 vCPUs (AMD EPYC, Intel Xeon).", "HSE06 single point, 4 runs (168 atoms): 495 to 1,125 s each on 16 vCPUs (AMD EPYC, Intel Xeon).", "r²SCAN relaxation (168 atoms): 643 s on 16 vCPUs (AMD EPYC)."]}